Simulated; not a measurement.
{"formula": "Li2AgPtF8", "space_group": "Cmmm", "property": "band gap", "method": {"name": "HSE06, without phonons or spin–orbit coupling, but for the values that name the coupling", "program": "dft", "known_error": "We have no test on such magnets, and in our tests on 44 magnetic insulators of 3d metals HSE06 missed the measured gap by 0.7 eV on average."}, "notes": ["Whether the gap is direct is judged in the zone of the magnetic cell, which is twice as large as the crystal's primitive cell and folds its bands.", "That is with the moments along c, and is only an estimate, since a magnet's band edges may be other states in the two methods.", "The remaining notes are on the crystal's structure and ground state.", "r²SCAN can choose the wrong magnetic order, or give one to a crystal that really has none."], "values": {"band_gap_eV": 2.85, "gap_type": "indirect, but nearly direct", "least_direct_gap_eV": 2.87, "band_gap_with_spin_orbit_eV": 2.8, "sizes_of_the_largest_moments_within_atomic_spheres_μB": {"Ag": 0.58, "F": 0.11}}, "structure": {"cell": {"a": 6.508, "b": 6.573, "c": 6.745}, "sites": [["Li", "4k", 0, 0, 0.2376], ["Ag", "2b", 0.5, 0, 0], ["Pt", "2c", 0.5, 0, 0.5], ["F", "4g", 0.1882, 0, 0], ["F", "4h", 0.2018, 0, 0.5], ["F", "8n", 0, 0.3021, 0.2862]], "relaxed_in": "r²SCAN", "starting_structure": "a calculated one from the Alexandria database"}, "ground_state": {"method": "r²SCAN", "program": "dft", "energy_above_hull_meV_per_atom": 40, "band_gap_eV": 1.14, "band_gap_with_spin_orbit_eV": 1.1, "magnetic_order": "antiferromagnetic"}, "notes_on_the_results": {"notes": ["The gap with spin–orbit coupling is HSE06's, less the 0.05 eV that the coupling takes from the gap in r²SCAN on this structure."]}, "run_times": {"this_property": ["HSE06 single point with band energies (24 atoms, 30 k-points, bands at 5 k-points, spin-polarised): 80 s on 16 vCPUs (Intel Xeon)."]}}